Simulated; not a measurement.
{"formula": "Ra3CoN3", "space_group": "P6_3/m", "property": "relaxed structure and formation energy", "method": {"name": "r²SCAN", "program": "dft", "known_error": "On magnetic metals in our tests, it missed measured formation enthalpies by 0.08 eV per atom and volumes by 2% on average."}, "notes": ["One compound that might be among its lowest competing phases, RaCoN (structure by analogy, space group Pnma, with 60 atoms in its primitive cell), went uncalculated, so the energy above the hull may be too low.", "DFT took every step of the relaxation. No distortion of lower symmetry was looked for, except any that an order of spins or orbitals brings, so the crystal may be unstable against one.", "The values with spin–orbit coupling rest on a further run, with no atom moved and the spins started along c. All the others leave it out.", "The hull is built from a list of measured and predicted phases of these elements, in the same method. Most of those were relaxed by a learned potential and then loosely by DFT, which in a few left the potential's cell as it was.", "In our tests the cohesive energies of 22 transition metals missed by 0.4 eV per atom on average, and a compound carries its elements' errors in proportion.", "The states at the Fermi level are averaged over about 0.1 eV.", "The formation energy is relative to bcc Ra, ferromagnetic fcc Co (lower in r²SCAN than its usual form) and N₂ molecules.", "Our list of phases has no other structure of this formula, so none was compared.", "Nearly all the compounds of Ra from which the hull is built are copies of like elements' compounds, so a missing competing phase is likelier than usual.", "Radium has no stable isotope, so this crystal is radioactive.", "r²SCAN can give a metal moments that are too large, or that the real one lacks, and can choose the wrong order."], "caution": "Some of these results are doubtful; see the notes after them.", "values": {"formation_energy_eV_per_atom": -0.45, "energy_above_hull_meV_per_atom": 0, "cohesive_energy_eV_per_atom": 3.8, "band_gap_eV": 0.0, "states_at_fermi_level_per_eV_per_atom": 0.59, "unenhanced_sommerfeld_coefficient_mJ_per_K2_per_mol_of_atoms": 1.38, "density_g_per_cm3": 7.4, "volume_Å3_per_atom": 24.97, "magnetic_order": "antiferromagnetic", "kind_of_order_is_decided_in_this_method": true, "net_moment_μB_per_formula_unit": 0.0, "formation_energy_with_spin_orbit_eV_per_atom": -0.454, "band_gap_with_spin_orbit_eV": 0.0, "states_at_fermi_level_with_spin_orbit_per_eV_per_atom": 0.59, "dimensions_of_bonding": 3, "is_polar": false, "nearest_neighbours_Å": {"Co–N": 1.76, "Ra–N": 2.86}, "neighbours": {"Ra": "5 N (4 at 2.86 to 2.88 and 1 at 3.45 Å) and 1 Co at 3.31 Å", "Co": "3 N at 1.76 Å [CoN₃ trigonal plane]", "N": "1 Co at 1.76 Å and 5 Ra (4 at 2.86 to 2.88 and 1 at 3.45 Å)"}, "shortest_distances_of_other_pairs_Å": {"Ra–Ra": 3.98}, "lowest_mixture_of_other_formulas": [{"formula": "Ra2CoN2", "space_group": "I4/mmm", "share_of_atoms": 0.714, "formation_energy_eV_per_atom": -0.409, "structure_is_by_analogy": true}, {"formula": "RaN2", "space_group": "C2/c", "share_of_atoms": 0.143, "formation_energy_eV_per_atom": -0.538, "structure_is_by_analogy": true}, {"formula": "Ra2N", "space_group": "R-3m", "share_of_atoms": 0.143, "formation_energy_eV_per_atom": -0.375, "structure_is_by_analogy": true}], "energy_above_that_mixture_meV_per_atom": -27}, "structure": {"cell": {"a": 8.494, "c": 5.596}, "sites": [["Ra", "6h", 0.3624, 0.0698, 0.25], ["Co", "2c", "1/3", "2/3", 0.25], ["N", "6h", 0.1333, 0.6811, 0.25]], "relaxed_in": "r²SCAN", "before_relaxation": {"source": "a guess, made by putting other elements into another crystal's structure, with its cell estimated from like compounds, by learned potentials and a fit to DFT's volumes", "space_group": "P6_3/m", "cell": {"a": 8.336, "c": 5.684}, "sites": [["Ra", "6h", 0.3636, 0.0733, 0.25], ["Co", "2c", "1/3", "2/3", 0.25], ["N", "6h", 0.1221, 0.6856, 0.25]]}}, "notes_on_the_results": {"notes": ["Through its 5 N, Ra shares edges with 6 Ra and 1 Co, and corners with 8 Ra (Ra–N–Ra 83 to 176°) and 3 Co. Through its 3 N, Co shares edges with 3 Ra, and corners with 9 Ra.", "The relaxed crystal is itself among the listed phases, one built by analogy with a form of Ba₃CoN₃.", "A non-collinear magnetic order, of which none was calculated, is likely to be lower."]}, "run_times": {"relaxation_and_ground_state": ["r²SCAN single point, 5 runs (14 atoms): from 17 s (175 k-points, light settings) to 96 s (36 k-points, spin-polarised) on 4 vCPUs, summing to 3.6 min.", "r²SCAN single point, 13 runs (spin-polarised): from 26 s (14 atoms, 175 k-points, light settings) to 2.3 min (28 atoms, 150 k-points) on 16 vCPUs (Intel Xeon), summing to 15 min.", "r²SCAN relaxation, 7 runs: from 2.2 min (14 atoms, 175 k-points, 9 steps) to 2.0 h (28 atoms, 75 k-points, spin-polarised, 26 steps) on 16 vCPUs, summing to 2.8 h.", "r²SCAN single point with band energies (28 atoms, 150 k-points, bands at 68 k-points, spin-polarised): 4.8 min on 16 vCPUs (Intel Xeon).", "r²SCAN single point with density of states (28 atoms, 24 k-points, 192-point k-mesh for the density of states, spin-polarised): 97 s on 16 vCPUs (Intel Xeon).", "r²SCAN+SOC single point with density of states (28 atoms, 24 k-points, 192-point k-mesh for the density of states): 30 min on 16 vCPUs (Intel Xeon).", "Together these used 59 vCPU-hours."]}}